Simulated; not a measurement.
{"formula": "PbS3", "space_group": "P2_1/m", "property": "effective masses", "method": {"name": "r²SCAN+rVV10 without spin–orbit coupling or phonons, as the bare bands' conductivity masses, averaged over each edge's carriers at 300 K", "program": "The DFT code and BoltzTraP2 26.3.1"}, "notes": ["The layers lie in the ab plane.", "A carrier's mass is the harmonic mean over directions.", "The distance to the next band is the least at one k-point, among the states within 0.1 eV of the edge.", "Coordinates of k are in the reciprocal axes of the conventional cell.", "The remaining notes are on the crystal's structure and ground state.", "The ground state's two gaps alone don't show whether spin–orbit coupling has inverted the bands.", "Without spin–orbit coupling, the gap in r²SCAN+rVV10 of a compound of Pb, Bi or Po can be far wider than the real one, as it is in PbTe and Bi₂Te₃."], "caution": "Some of these results are doubtful; see the notes after them.", "structure": {"cell": {"a": 5.619, "b": 4.015, "c": 9.341, "beta": 105.21}, "sites": [["Pb", "2e", 0.1986, 0.25, 0.3607], ["S", "2e", 0.3483, 0.25, 0.861], ["S", "2e", 0.6947, 0.25, 0.9429], ["S", "2e", 0.7241, 0.25, 0.4414]], "relaxed_in": "r²SCAN+rVV10", "starting_structure": "a calculated one from the Alexandria database"}, "values": {"electron_mass_mₑ": 0.27, "electron_masses_by_direction_mₑ": {"at 4° from c": 0.17, "along b": 0.24, "at 4° from the normal to the bc plane": 0.91}, "electron_mass_within_layers_mₑ": 0.34, "electron_density_of_states_mass_mₑ": 0.46, "effective_density_of_conduction_states_at_300_K_per_cm3": 7.8e+18, "conduction_bottom_at": "near k = (0.2, 0, 0.05)", "distance_to_the_next_conduction_band_eV": 0.59, "hole_mass_mₑ": 0.31, "hole_masses_by_direction_mₑ": {"at 6° from c": 0.15, "along b": 0.39, "at 6° from the normal to the bc plane": 1.9}, "hole_mass_within_layers_mₑ": 0.52, "hole_density_of_states_mass_mₑ": 0.46, "effective_density_of_valence_states_at_300_K_per_cm3": 7.7e+18, "valence_top_at": "Γ", "distance_to_the_next_valence_band_eV": 0.83}, "ground_state": {"method": "r²SCAN+rVV10", "program": "dft", "energy_above_hull_meV_per_atom": 84, "magnetic_order": "none"}, "notes_on_the_results": {"notes": ["Spin–orbit coupling may invert these bands, which would make these masses false.", "The gap of these bands, 0.36 eV, is well under HSE06's with spin–orbit coupling, 0.60, so a light band's mass is probably too light."], "on_the_method": {"known_error": "These bands' gap is far from HSE06's, which our tests don't cover, and a light band's mass can then be off by a factor of two or more."}}, "run_times": {"this_property": ["r²SCAN+rVV10 single point with band energies, 5 runs (8 atoms, 120 k-points): from 6 s (bands at 84 k-points) to 10 s (bands at 260 k-points) on 16 vCPUs (AMD EPYC), summing to 37 s.", "r²SCAN+rVV10 single point with band energies (8 atoms, 120 k-points, bands at 1 k-point): 7 s on 4 vCPUs (AMD EPYC).", "BoltzTraP2, band interpolation and Boltzmann transport (8 atoms, 2 bands, 595 irreducible k-points): 6 s on 4 vCPUs (AMD EPYC).", "Together these used 11 vCPU-minutes."]}}